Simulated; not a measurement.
{"film": "amorphous In–Ga–Zn oxide (In:Ga:Zn = 1:3:6)", "defect": "one added H", "method": "Plane-wave PAW DFT in VASP 6.6.1, with the potentials In_d, Ga_d_GW, Zn, O and H, at 450 eV, in a periodic amorphous cell of about 72 metal atoms, made self-consistent at the one k-point (¼, ¼, ¼). Each run begins with a rough one in PBEsol, which in a charged cell gives a BRMIX warning, as it starts from neutral atoms. Every run is a single point at a structure that r²SCAN relaxed in our DFT code, in a cell that a learned potential had quenched. A defect's structure is a minimum from a search about one site. It needn't be the lowest there, nor its charge the stable one. The cell has one defect for about 100 O, and a uniform background cancels any charge. Its O are matched to the perfect film's by the least movement, which also names any vacant site, and a distance from the defect is from the nearest of that site and its H. The O K edge is the absorption of X-rays by one O's 1s electron, in the dipole approximation, as the mean of three polarisations. The cell is made self-consistent, without spin, with a whole 1s electron or half of one taken from that O and from the cell, in the meta-GGA r²SCAN or LAK. With that density held, the empty levels are found at four special k-points. A line's energy is its level, plus the cost in total energy of the whole hole in the same functional, plus one constant for each method, which puts crystalline ZnO's highest peak at 537.6 eV, the median of seven published spectra, which span 1.1 eV. Lines are Gaussians, 1 eV wide at half height, and there are no vibrations or excitations of a second electron. Everything is for 528 to 548 eV. The edge is where the cross-section first reaches 0.25 Mb, the mean energy is weighted by it, and a peak is a maximum that stands out by 3% of the highest. An initial-state shift is the depth of r²SCAN's 1s level with no hole, less the mean in the perfect cell. For that, the levels of the half of the atoms that lie furthest from the defect are aligned with the perfect cell's. The O is the hydroxyl's, or at a vacancy the one within 4 Å whose level the vacancy changes most, up or down. It's compared with the O at the same site of the perfect film. A film's spectrum would be the mean over all its O. The initial-state shifts aren't corrected for the charged defect's periodic images or background. In, Ga and Zn count as bonded to O within 2.65, 2.35 and 2.5 Å, and to H within 2.45, 2.2 and 2.25, and H to O within 1.3.", "film's_making": "The film is modelled by 8 cubic, periodic and stoichiometric cells of 154 atoms, with no surface and no hydrogen of their own. A learned potential cooled each from a melt, at 10 K/ps from 1,900 to 700 K, at no pressure. r²SCAN relaxed the cells to zero pressure, though a cube keeps a shear stress of about 1 GPa, and aged them: it put a vacancy (neutral, and +2) or a proton at each O, or a hydride beside each metal atom, relaxed, undid that and relaxed again, and kept any form that was over 0.04 eV lower with no O–O or metal–metal bond. A wider search can still find lower ones. A sputtered or ALD film isn't made so, and its structure may differ.", "known_errors": "At three sites in r²SCAN with a whole hole, a 3×3×3 mesh in place of the four k-points changed the cross-section by 1% on average, and moved the edge and peaks by at most 0.1 eV, though a faint peak can come or go. No larger cell was tried, and no second code has repeated a spectrum.", "lab_check": "Six measured peaks of crystalline β-Ga₂O₃, In₂O₃ and Mg(OH)₂ were compared with our nearest ones. On the scale that we had fixed beforehand, from the highest peaks of ZnO and MgO, r²SCAN's with a whole hole were 1.0 eV off on average, or 30% of the peaks' spacing, which misses our bar of 15%. That matched different peaks of MgO, so after seeing the spectra we set the scale here on ZnO alone. On it the miss is 0.5 eV (15%) with a whole hole in either functional, which is no fresh test. Half a hole does as well on the oxides, but gives no separate first peak in the hydroxide. The heights weren't checked, and we found no measured spectrum of a film like these or of a defect.", "series": "O K edges: added H atoms in amorphous In–Ga–Zn oxide (In:Ga:Zn = 1:3:6)", "cell": {"name": "cell 8, site 78", "atoms_with_no_defect": "In7 Ga21 Zn42 O84", "side_Å": 12.48, "film's_density_g/cm³": 5.44}, "charge": "+1", "hydrogen_is": "a hydroxyl", "atoms_within_4_Å_of_the_defect_or_described_below,_by_their_numbers_in_this_cell,_xyz_in_Å": "H 154: 0.00 0.00 0.00; O 149: 0.26 -0.77 0.57; O 76: -0.54 1.10 -1.28; Zn 31: 0.86 -1.93 -0.87; Zn 35: 1.67 -0.01 1.76; Zn 51: -1.33 -0.96 1.89; O 122: -1.22 -1.68 -1.61; O 140: -1.99 1.17 1.35; Ga 9: -0.69 -0.18 -2.66; Zn 48: -2.30 1.59 -0.49; Zn 68: -0.38 1.91 2.09; O 78: 1.54 1.99 1.49; O 71: 2.96 0.19 0.03; O 84: -0.14 0.10 3.05; Ga 11: 0.30 2.70 -1.73; Zn 61: -3.05 -1.57 -0.62; Ga 13: 2.81 2.06 0.14; O 100: 1.98 -1.83 -2.35; O 91: 2.13 2.66 -1.49; O 93: -3.11 -1.63 1.37; O 127: -3.60 0.31 -1.28; O 106: 0.69 0.31 -3.76; O 111: 0.61 -3.78 -0.45; O 92: -0.12 3.88 -0.28", "O": "atom 149", "is": "a hydroxyl's O", "neighbours_(and_how_many_O_each_metal_has)": "Zn at 1.94 Å (4 O), Zn at 1.99 Å (5 O), Zn at 2.07 Å (5 O); H at 0.991 Å", "from_the_defect_Å": 0.99, "in_the_perfect_film": "Zn at 1.84 Å (4 O), Zn at 1.87 Å (5 O), Zn at 1.93 Å (5 O)", "moved_from_there_Å": 0.78, "initial-state_shift_in_r²SCAN_eV": 0.97, "of_which_the_change_from_the_perfect_film_eV": 1.81, "absorption_in_the_perfect_film": {"cross-section_in_Mb_at_every_0.5_eV_from_528_eV": {"r²SCAN, whole hole": "0.00 0.00 0.00 0.00 0.00 0.02 0.06 0.16 0.32 0.51 0.68 0.81 0.92 1.01 1.02 0.90 0.75 0.68 0.61 0.54 0.53 0.54 0.49 0.44 0.42 0.45 0.51 0.53 0.49 0.46 0.46 0.49 0.49 0.45 0.40 0.38 0.36 0.35 0.39 0.43 0.46", "r²SCAN, half a hole": "0.00 0.00 0.00 0.01 0.02 0.06 0.12 0.22 0.34 0.46 0.58 0.66 0.80 1.02 1.15 1.10 0.99 0.87 0.76 0.70 0.69 0.64 0.56 0.52 0.53 0.57 0.60 0.58 0.54 0.54 0.57 0.59 0.58 0.55 0.50 0.44 0.40 0.41 0.44 0.47 0.51", "LAK, whole hole": "0.00 0.00 0.00 0.00 0.01 0.03 0.08 0.21 0.39 0.58 0.72 0.83 0.92 0.98 0.96 0.81 0.69 0.64 0.59 0.53 0.52 0.53 0.47 0.43 0.40 0.42 0.47 0.50 0.47 0.44 0.44 0.47 0.48 0.44 0.40 0.38 0.35 0.35 0.38 0.43 0.46"}, "peaks_in_eV_(and_Mb)": {"r²SCAN, whole hole": "534.8 (1.03), 541.4 (0.53), 543.7 (0.50)", "r²SCAN, half a hole": "535.0 (1.15), 541.0 (0.60), 543.5 (0.59)", "LAK, whole hole": "534.6 (0.99), 541.4 (0.50), 543.8 (0.48)"}, "edge_eV": {"r²SCAN, whole hole": 531.79, "r²SCAN, half a hole": 531.62, "LAK, whole hole": 531.62}, "mean_energy_eV": {"r²SCAN, whole hole": 538.76, "r²SCAN, half a hole": 538.93, "LAK, whole hole": 538.66}}, "absorption_with_the_defect": {"cross-section_in_Mb_at_every_0.5_eV_from_528_eV": {"r²SCAN, whole hole": "0.00 0.00 0.00 0.00 0.00 0.00 0.00 0.00 0.00 0.01 0.03 0.09 0.24 0.44 0.62 0.80 1.04 1.27 1.39 1.31 1.05 0.94 1.11 1.19 0.88 0.64 0.65 0.66 0.64 0.64 0.59 0.50 0.45 0.40 0.35 0.35 0.39 0.42 0.41 0.38 0.39", "r²SCAN, half a hole": "0.00 0.00 0.00 0.00 0.00 0.00 0.00 0.00 0.01 0.02 0.06 0.13 0.23 0.35 0.45 0.57 0.74 0.94 1.10 1.11 0.96 0.83 0.89 1.12 1.26 1.21 1.07 0.95 0.98 0.98 0.87 0.76 0.64 0.53 0.46 0.47 0.52 0.53 0.48 0.45 0.47", "LAK, whole hole": "0.00 0.00 0.00 0.00 0.00 0.00 0.00 0.00 0.00 0.01 0.03 0.10 0.26 0.45 0.62 0.79 1.04 1.27 1.37 1.27 1.02 0.92 1.08 1.16 0.87 0.62 0.63 0.64 0.61 0.61 0.57 0.49 0.44 0.40 0.36 0.34 0.37 0.41 0.41 0.38 0.39"}, "peaks_in_eV_(and_Mb)": {"r²SCAN, whole hole": "537.1 (1.39), 539.3 (1.21)", "r²SCAN, half a hole": "537.3 (1.13), 540.0 (1.26), 542.2 (1.00), 546.3 (0.53)", "LAK, whole hole": "537.0 (1.37), 539.4 (1.18), 541.3 (0.65)"}, "edge_eV": {"r²SCAN, whole hole": 534.04, "r²SCAN, half a hole": 534.07, "LAK, whole hole": 533.99}, "mean_energy_eV": {"r²SCAN, whole hole": 539.78, "r²SCAN, half a hole": 540.52, "LAK, whole hole": 539.75}}, "change_from_the_perfect_film_eV": {"edge": {"r²SCAN, whole hole": 2.24, "r²SCAN, half a hole": 2.45, "LAK, whole hole": 2.36}, "mean energy": {"r²SCAN, whole hole": 1.02, "r²SCAN, half a hole": 1.58, "LAK, whole hole": 1.09}}, "run_times": ["r²SCAN ground state, with core levels and field gradients, in VASP, 2 runs (154 to 155 atoms): 492 to 494 s each on 16 vCPUs (AMD EPYC).", "r²SCAN single point with a core hole, and its absorption at that density, in VASP, 2 runs (154 to 155 atoms): 1,320 to 1,988 s each on 16 vCPUs (AMD EPYC, Intel Xeon).", "r²SCAN single point with half a core hole, and its absorption at that density, in VASP, 2 runs (154 to 155 atoms): 1,607 to 1,850 s each on 16 vCPUs (AMD EPYC, Intel Xeon).", "LAK single point with a core hole, and its absorption at that density, in VASP, 2 runs (154 to 155 atoms): 1,713 to 1,930 s each on 16 vCPUs (AMD EPYC, Intel Xeon).", "LAK ground state, with core levels and field gradients, in VASP, 2 runs (154 to 155 atoms): 692 to 858 s each on 16 vCPUs (AMD EPYC)."]}